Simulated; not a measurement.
{"formula": "Cs2Mg3SnAs4", "space_group": "Cm", "property": "relaxed structure and formation energy", "method": {"name": "r²SCAN+rVV10", "program": "dft"}, "notes": ["A learned potential took the relaxation's first steps, and DFT finished it. No distortion of lower symmetry was looked for, except any that an order of spins or orbitals brings, so the crystal may be unstable against one.", "The hull is built from a list of measured and predicted phases of these elements, in the same method. Most of those were relaxed by a learned potential and then loosely by DFT, which in a few left the potential's cell as it was.", "A label such as Cs1 counts that element's sites, in the structure's order.", "Our list of phases has no other structure of this formula, so none was compared."], "caution": "Some of these results are doubtful; see the notes after them.", "structure": {"cell": {"a": 19.225, "b": 4.409, "c": 7.654, "beta": 113.5}, "sites": [["Cs", "2a", 0, 0, 0], ["Cs", "2a", 0.4961, 0, 0.5054], ["Mg", "2a", 0.1826, 0, 0.8412], ["Mg", "2a", 0.2907, 0, 0.615], ["Mg", "2a", 0.6804, 0, 0.3628], ["Sn", "2a", 0.7994, 0, 0.1513], ["As", "2a", 0.1407, 0, 0.4767], ["As", "2a", 0.3457, 0, 0.014], ["As", "2a", 0.6509, 0, 0.9892], ["As", "2a", 0.8447, 0, 0.5215]], "relaxed_in": "r²SCAN+rVV10", "before_relaxation": {"source": "a calculated one, made by putting other elements into a structure from the Materials Project or the Crystallography Open Database and relaxing it with the learned potential PET-OMat", "space_group": "Cm", "cell": {"a": 19.457, "b": 4.509, "c": 7.756, "beta": 113.41}, "sites": [["Cs", "2a", 0, 0, 0], ["Cs", "2a", 0.4948, 0, 0.5008], ["Mg", "2a", 0.1825, 0, 0.8411], ["Mg", "2a", 0.289, 0, 0.61], ["Mg", "2a", 0.6803, 0, 0.3627], ["Sn", "2a", 0.799, 0, 0.147], ["As", "2a", 0.1394, 0, 0.4747], ["As", "2a", 0.3439, 0, 0.0102], ["As", "2a", 0.6503, 0, 0.9878], ["As", "2a", 0.8431, 0, 0.52]]}}, "values": {"formation_energy_eV_per_atom": -0.697, "energy_above_hull_meV_per_atom": 3, "cohesive_energy_eV_per_atom": 2.97, "band_gap_eV": 0.08, "gap_is_direct": true, "least_direct_gap_eV": 0.08, "density_g_per_cm3": 4.23, "volume_Å3_per_atom": 29.75, "magnetic_order": "none", "formation_energy_with_spin_orbit_eV_per_atom": -0.697, "band_gap_with_spin_orbit_eV": 0.0, "states_at_fermi_level_with_spin_orbit_per_eV_per_atom": 0.006, "dimensions_of_bonding": 3, "is_polar": true, "nearest_neighbours_Å": {"Mg–As": 2.58, "Sn–As": 2.61, "Cs–As": 3.57}, "neighbours": {"Cs1 and Cs2": "6 As at 3.57 to 3.73 Å", "Mg1 and Mg2": "4 As at 2.58 to 2.88 Å [MgAs₄ tetrahedron, uneven bonds, angles 101 to 116°]", "Mg3": "4 As (2 at 2.60, 1 at 2.68 and 1 at 2.90 Å), 2 Mg at 3.13 Å and 1 Sn at 3.29 Å [MgAs₄ tetrahedron, uneven bonds, angles 100 to 116°]", "Sn": "4 As (1 at 2.61, 1 at 2.62 and 2 at 2.74 Å) and 3 Mg (1 at 3.29 and 2 at 3.36 Å) [SnAs₄ tetrahedron, angles 106 to 113°]", "As1": "4 Mg (1 at 2.58, 2 at 2.60 and 1 at 2.65 Å) and 3 Cs (1 at 3.57 and 2 at 3.62 Å)", "As2": "2 Sn at 2.74 Å, 2 Mg at 2.80 and 2.88 Å and 3 Cs (1 at 3.72 and 2 at 3.73 Å)", "As3 and As4": "1 Sn at 2.61 to 2.62 Å, 3 Mg at 2.65 to 2.90 Å and 3 Cs at 3.67 to 3.71 Å"}, "lowest_mixture_of_other_formulas": [{"formula": "CsMg4As3", "space_group": "P4/mmm", "share_of_atoms": 0.6, "formation_energy_eV_per_atom": -0.825, "structure_is_by_analogy": true}, {"formula": "Cs2SnAs2", "space_group": "Ibam", "share_of_atoms": 0.24, "formation_energy_eV_per_atom": -0.598, "structure_is_from": "the Materials Project"}, {"formula": "CsSn3As3", "space_group": "Pnma", "share_of_atoms": 0.121, "formation_energy_eV_per_atom": -0.349, "structure_is_by_analogy": true}, {"formula": "Cs3As7", "space_group": "Pbca", "share_of_atoms": 0.038, "formation_energy_eV_per_atom": -0.496, "structure_is_from": "the Materials Project"}], "energy_above_that_mixture_meV_per_atom": 3}, "notes_on_the_results": {"notes": ["The values with spin–orbit coupling rest on a further run, with no atom moved. All the others leave it out. The states at the Fermi level that it has with the coupling are averaged over about 0.1 eV, and the mesh of k-points doesn't resolve so few.", "With a gap as narrow as this crystal's, r²SCAN+rVV10 can put the wrong valley lowest, as it does in Ge.", "Through its 4 As, Mg1 shares edges with 1 Mg and 2 Sn, and corners with 6 Mg (Mg–As–Mg 111 to 118°). Through its 4 As, Mg2 shares edges with 3 Mg, and corners with 2 Mg (Mg–As–Mg 112°) and 4 Sn. Through its 4 As, Mg3 shares edges with 2 Mg and 1 Sn, and corners with 6 Mg (Mg–As–Mg 111 to 118°). Through its 4 As, Sn shares edges with 3 Mg, and corners with 4 Mg and 2 Sn (Sn–As–Sn 107°). That count leaves out Cs.", "The formation energy is relative to bcc Cs, hcp Mg, grey Sn and grey As.", "No moments survive from a start with parallel spins.", "The band gap is direct, at Γ.", "With spin–orbit coupling any gap is at most 0.05 eV.", "In r²SCAN+rVV10, a gap as narrow as this crystal's is often half the real one, or less."], "on_the_method": {"known_error": "On compounds with a large volume per atom in our tests, it missed measured formation enthalpies by 0.06 eV per atom and volumes by 1.7% on average. Its competing phases and elements may have used any of our builds. Put on one zero, their energies agreed within 0.13 meV per atom in nine of ten, but about one magnetic run in fifty ended in another state."}}, "run_times": {"relaxation_and_ground_state": ["The learned potential PET-MAD, first guess at the structure, which DFT may not use (10 atoms): 15 s on 4 vCPUs (AMD EPYC).", "r²SCAN+rVV10 single point, 2 runs (10 atoms): 32 s (36 k-points, spin-polarised) and 42 s (120 k-points) on 4 vCPUs (Intel Xeon).", "r²SCAN+rVV10 single point, 3 runs (10 atoms): from 18 s (135 k-points, light settings) to 30 s (405 k-points) on 16 vCPUs (Intel Xeon), summing to 75 s.", "r²SCAN+rVV10 relaxation (10 atoms, 135 k-points, 6 steps): 18 s on 16 vCPUs (AMD EPYC).", "r²SCAN+rVV10 single point with band energies, 3 runs (10 atoms, 135 k-points): from 6 s (bands at 15 k-points) to 15 s (bands at 241 k-points) on 16 vCPUs, summing to 34 s.", "r²SCAN+rVV10+SOC single point with band energies (10 atoms, 120 k-points, bands at 10 k-points): 19 s on 16 vCPUs (AMD EPYC).", "r²SCAN+rVV10+SOC single point with density of states (10 atoms, 80 k-points, 640-point k-mesh for the density of states): 3.8 min on 16 vCPUs (AMD EPYC).", "Together these used 1.7 vCPU-hours."]}}